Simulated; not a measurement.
{"material": "amorphous Al₀.₅Si₀.₅O₁.₂₇N₀.₃₂ on monolayer MoSe₂", "family": "amorphous insulators on monolayer channels", "design": {"channel": "MoSe2", "host": "Si", "guest": "Al", "share": 0.5, "nitrogen": 0.2}, "what": "one cell of amorphous Al₀.₅Si₀.₅O₁.₂₇N₀.₃₂", "formula": "Al24N16O60Si24", "method": "Quenched from the melt with the learned potential PET-MAD, which also gave the vibrations, and relaxed with its cell in r²SCAN (our DFT code). The gap with vibrations is from one snapshot, so its difference from the gap at rest is noisy. A gap is at Γ. It passes over one filled level for every 20 anions, and up to as many empty ones that are spread over fewer than ten atoms. The optical permittivity is from r²SCAN in VASP.", "check_against_measurements": {"summary": "This method failed its check, against 20 barriers for holes by photoemission on MoS₂ and WS₂ of one or more layers. A change of insulator was 1.31 eV off (root mean square), where 0.5 was allowed and predicting no change gives 1.28. The values were 1.0 eV off, and the worst, one each of TiO₂ and ZnO, 2.5 eV. Three changes of channel on silica were 0.95 eV off, against 0.57. Six conduction edges by internal photoemission were from 0.4 eV too low to 1.4 eV too high. These figures are from before hydrogen was tethered to the anions in the melt. The channel's gap, which the barrier for electrons subtracts, is unchecked, as are the density, the permittivity and the bonds.", "properties": {}}, "caveats": ["By our own rule, a cell is partly crystallised if its cations' strongest Bragg peak is over half a perfect crystal's. Glassy ones have 0.15 to 0.4 of it, and some lie between.", "The hybrid's gaps of these glasses can miss those of real films by about 2 eV either way. Silica's is 9.9 eV against a measured 8.9 (Afanas'ev and Stesmans, 2000)."], "quench_ps": 13.8, "partly_crystallised": false, "density_g_cm3": 2.579, "optical_permittivity_zz": 2.64, "gap_ev": {"r2scan": 3.956, "hse06": 4.904, "dielectric_dependent_pbe0": 6.891, "dielectric_dependent_pbe0_with_vibrations": 6.93}, "cations": {"Al": {"anions_around": 4.292, "median_bond_angstrom": 1.829}, "Si": {"anions_around": 4.083, "median_bond_angstrom": 1.668}}, "largest_force_left_ev_angstrom": 0.012, "structure_from_learned_potential": {"lattice_angstrom": [[11.744, 0.0, 0.0], [0.0, 11.744, 0.0], [0.0, 0.0, 11.744]], "sites_fractional": [["O", 0.2347, 0.9469, 0.3447], ["Si", 0.9108, 0.3606, 0.4015], ["N", 0.0158, 0.9552, 0.1222], ["Si", 0.5235, 0.6574, 0.6381], ["Si", 0.2258, 0.1815, 0.6011], ["Al", 0.7567, 0.1446, 0.6151], ["Al", 0.8939, 0.5631, 0.3188], ["O", 0.8003, 0.5344, 0.0113], ["O", 0.4589, 0.5163, 0.3227], ["O", 0.6255, 0.6894, 0.5467], ["Si", 0.4976, 0.3969, 0.6289], ["Al", 0.6334, 0.2818, 0.8092], ["Si", 0.8616, 0.301, 0.2003], ["Si", 0.7298, 0.5967, 0.1098], ["O", 0.7424, 0.0195, 0.7016], ["O", 0.3532, 0.107, 0.2286], ["Al", 0.2749, 0.546, 0.5546], ["O", 0.5707, 0.3051, 0.3], ["Al", 0.0402, 0.1398, 0.4827], ["O", 0.2024, 0.7099, 0.5105], ["O", 0.4239, 0.6286, 0.127], ["Al", 0.9597, 0.0682, 0.2058], ["Al", 0.647, 0.0173, 0.8268], ["O", 0.5007, 0.2673, 0.0997], ["Al", 0.4307, 0.1482, 0.7647], ["Si", 0.3568, 0.7355, 0.0669], ["Al", 0.3348, 0.7786, 0.5197], ["Si", 0.7851, 0.4028, 0.9793], ["O", 0.4207, 0.7888, 0.9602], ["O", 0.0116, 0.6786, 0.3833], ["O", 0.5679, 0.3676, 0.5047], ["O", 0.954, 0.1662, 0.7897], ["Al", 0.089, 0.6974, 0.998], ["N", 0.5127, 0.7746, 0.72], ["O", 0.0385, 0.5775, 0.9259], ["O", 0.5376, 0.5235, 0.6778], ["O", 0.8094, 0.5974, 0.6293], ["Al", 0.8615, 0.9507, 0.6238], ["N", 0.2033, 0.1672, 0.4555], ["N", 0.8172, 0.245, 0.3354], ["N", 0.9718, 0.3964, 0.6773], ["O", 0.464, 0.049, 0.0351], ["Al", 0.3564, 0.9998, 0.1173], ["Al", 0.8778, 0.4743, 0.5875], ["Si", 0.1498, 0.6517, 0.3958], ["Si", 0.5116, 0.5933, 0.2258], ["O", 0.3503, 0.8946, 0.6037], ["Si", 0.6901, 0.8322, 0.038], ["O", 0.003, 0.7189, 0.1207], ["O", 0.3277, 0.1675, 0.8731], ["O", 0.3795, 0.428, 0.5484], ["O", 0.2063, 0.722, 0.2905], ["O", 0.648, 0.1195, 0.135], ["O", 0.684, 0.3923, 0.8906], ["O", 0.1973, 0.5215, 0.4168], ["Si", 0.0351, 0.0656, 0.7526], ["O", 0.1904, 0.3062, 0.644], ["Si", 0.7628, 0.6934, 0.5451], ["Al", 0.0981, 0.9417, 0.992], ["Si", 0.1138, 0.4079, 0.7026], ["O", 0.2307, 0.6964, 0.0465], ["N", 0.6134, 0.1567, 0.8984], ["O", 0.8178, 0.8551, 0.0845], ["O", 0.0797, 0.821, 0.9201], ["O", 0.1077, 0.1044, 0.6351], ["O", 0.56, 0.9442, 0.5514], ["Al", 0.6752, 0.0031, 0.2157], ["O", 0.9068, 0.375, 0.9077], ["O", 0.9063, 0.8398, 0.2902], ["O", 0.8071, 0.0317, 0.2757], ["N", 0.9619, 0.2115, 0.1457], ["O", 0.1221, 0.3854, 0.8411], ["O", 0.7573, 0.259, 0.716], ["Si", 0.8371, 0.1084, 0.3925], ["O", 0.3965, 0.8056, 0.3827], ["N", 0.4952, 0.9944, 0.7706], ["O", 0.8096, 0.6254, 0.2121], ["Si", 0.4771, 0.9056, 0.658], ["Al", 0.898, 0.2986, 0.7685], ["O", 0.7979, 0.3634, 0.5024], ["O", 0.9739, 0.9505, 0.7185], ["Al", 0.6784, 0.2882, 0.425], ["O", 0.443, 0.1014, 0.4286], ["O", 0.9445, 0.4933, 0.4545], ["N", 0.7581, 0.3303, 0.1023], ["O", 0.34, 0.1322, 0.6466], ["O", 0.2385, 0.0077, 0.0237], ["Al", 0.434, 0.2344, 0.2418], ["Al", 0.5169, 0.8359, 0.2658], ["O", 0.5742, 0.7015, 0.2769], ["Si", 0.2223, 0.1225, 0.9396], ["Al", 0.5126, 0.8451, 0.8623], ["Al", 0.3044, 0.0758, 0.376], ["Al", 0.1864, 0.3041, 0.3709], ["O", 0.398, 0.6492, 0.5677], ["N", 0.506, 0.2894, 0.721], ["N", 0.9122, 0.4191, 0.2668], ["Si", 0.5601, 0.1447, 0.0308], ["Al", 0.6174, 0.3519, 0.1595], ["O", 0.5836, 0.964, 0.3334], ["N", 0.6532, 0.8903, 0.9157], ["Si", 0.0871, 0.2785, 0.1172], ["N", 0.6743, 0.1343, 0.4734], ["N", 0.8859, 0.0931, 0.5345], ["O", 0.1627, 0.2934, 0.2287], ["O", 0.1217, 0.0503, 0.8649], ["O", 0.3486, 0.3125, 0.3415], ["Al", 0.45, 0.4004, 0.4092], ["Si", 0.9001, 0.7718, 0.4066], ["O", 0.9843, 0.0823, 0.3539], ["O", 0.0648, 0.4027, 0.0614], ["O", 0.1798, 0.521, 0.6626], ["Si", 0.2887, 0.8322, 0.2942], ["O", 0.8064, 0.663, 0.4117], ["O", 0.0307, 0.2917, 0.4375], ["Si", 0.5625, 0.04, 0.4536], ["Si", 0.9397, 0.8345, 0.1504], ["Si", 0.0394, 0.4446, 0.934], ["O", 0.6618, 0.6967, 0.0462], ["N", 0.3701, 0.8509, 0.1738], ["O", 0.6149, 0.5107, 0.1595], ["O", 0.6156, 0.8834, 0.1492], ["O", 0.1609, 0.211, 0.0213], ["N", 0.8446, 0.8215, 0.5334]]}, "structure_after_r2scan": {"lattice_angstrom": [[11.564, -0.053, 0.2], [-0.053, 11.875, -0.013], [0.2, -0.013, 11.754]], "sites_fractional": [["O", 0.224, 0.9441, 0.3495], ["Si", 0.9186, 0.3611, 0.4026], ["N", 0.0119, 0.9574, 0.1169], ["Si", 0.5122, 0.6609, 0.6387], ["Si", 0.2297, 0.1808, 0.5978], ["Al", 0.7583, 0.1425, 0.6148], ["Al", 0.8958, 0.5609, 0.3216], ["O", 0.8033, 0.5322, 0.0112], ["O", 0.457, 0.5137, 0.3245], ["O", 0.6206, 0.6879, 0.5488], ["Si", 0.499, 0.3991, 0.6317], ["Al", 0.6352, 0.2803, 0.8127], ["Si", 0.8661, 0.3033, 0.2021], ["Si", 0.7332, 0.5962, 0.111], ["O", 0.7401, 0.0182, 0.6989], ["O", 0.3431, 0.1026, 0.2264], ["Al", 0.2806, 0.5383, 0.5557], ["O", 0.5766, 0.3091, 0.3093], ["Al", 0.0425, 0.1378, 0.4803], ["O", 0.1807, 0.7426, 0.5079], ["O", 0.4166, 0.6301, 0.1315], ["Al", 0.9637, 0.0738, 0.2024], ["Al", 0.6453, 0.018, 0.8275], ["O", 0.5098, 0.2558, 0.1149], ["Al", 0.432, 0.1499, 0.756], ["Si", 0.3501, 0.7355, 0.0713], ["Al", 0.3218, 0.7862, 0.525], ["Si", 0.7874, 0.401, 0.9834], ["O", 0.4201, 0.7843, 0.9625], ["O", 0.0066, 0.6794, 0.3789], ["O", 0.5751, 0.3715, 0.5086], ["O", 0.9543, 0.1672, 0.7913], ["Al", 0.0833, 0.6985, 0.992], ["N", 0.5036, 0.7796, 0.7173], ["O", 0.0415, 0.5741, 0.9246], ["O", 0.5251, 0.5287, 0.6799], ["O", 0.8053, 0.5936, 0.6304], ["Al", 0.8621, 0.9485, 0.6228], ["N", 0.2062, 0.1604, 0.4546], ["N", 0.8239, 0.2472, 0.3383], ["N", 0.973, 0.3974, 0.6804], ["O", 0.4624, 0.0519, 0.0323], ["Al", 0.3531, 0.9986, 0.1148], ["Al", 0.8803, 0.4732, 0.5901], ["Si", 0.1465, 0.6627, 0.4035], ["Si", 0.5061, 0.5941, 0.2267], ["O", 0.3421, 0.9003, 0.6086], ["Si", 0.6779, 0.8342, 0.0359], ["O", 0.9765, 0.7282, 0.1015], ["O", 0.3234, 0.1656, 0.8605], ["O", 0.3832, 0.4255, 0.5482], ["O", 0.2039, 0.7207, 0.2893], ["O", 0.6563, 0.1024, 0.1317], ["O", 0.6876, 0.3886, 0.8946], ["O", 0.2016, 0.5405, 0.4278], ["Si", 0.0343, 0.0655, 0.7547], ["O", 0.1926, 0.3053, 0.6383], ["Si", 0.76, 0.6899, 0.5493], ["Al", 0.0988, 0.938, 0.9864], ["Si", 0.1164, 0.4061, 0.7023], ["O", 0.2215, 0.6975, 0.0508], ["N", 0.6219, 0.1556, 0.9016], ["O", 0.7947, 0.8812, 0.1068], ["O", 0.0865, 0.8194, 0.9119], ["O", 0.113, 0.1027, 0.6389], ["O", 0.55, 0.9514, 0.5457], ["Al", 0.6934, 0.9824, 0.2024], ["O", 0.912, 0.3714, 0.9123], ["O", 0.8998, 0.8396, 0.2911], ["O", 0.8129, 0.0367, 0.2745], ["N", 0.9662, 0.2149, 0.1424], ["O", 0.1275, 0.3818, 0.8394], ["O", 0.7598, 0.256, 0.7152], ["Si", 0.8394, 0.1104, 0.3914], ["O", 0.3908, 0.8124, 0.3849], ["N", 0.4932, 0.9971, 0.7705], ["O", 0.808, 0.6173, 0.2169], ["Si", 0.4708, 0.9107, 0.6578], ["Al", 0.8986, 0.2976, 0.7712], ["O", 0.8043, 0.3608, 0.5071], ["O", 0.9707, 0.9524, 0.7204], ["Al", 0.6856, 0.2894, 0.4293], ["O", 0.4555, 0.1044, 0.3979], ["O", 0.9493, 0.4937, 0.4556], ["N", 0.7598, 0.3319, 0.1083], ["O", 0.3516, 0.1388, 0.6318], ["O", 0.2388, 0.0051, 0.0181], ["Al", 0.4452, 0.2134, 0.2608], ["Al", 0.5119, 0.8352, 0.2679], ["O", 0.569, 0.7019, 0.2763], ["Si", 0.2225, 0.1196, 0.9376], ["Al", 0.5076, 0.8461, 0.8598], ["Al", 0.3026, 0.067, 0.3727], ["Al", 0.1931, 0.2916, 0.367], ["O", 0.3859, 0.6551, 0.568], ["N", 0.5092, 0.2924, 0.7238], ["N", 0.9196, 0.4197, 0.2681], ["Si", 0.5676, 0.1398, 0.0357], ["Al", 0.616, 0.3554, 0.1656], ["O", 0.5994, 0.9529, 0.3318], ["N", 0.6517, 0.8877, 0.9106], ["Si", 0.0945, 0.2814, 0.1162], ["N", 0.6795, 0.1335, 0.4717], ["N", 0.8894, 0.0888, 0.5317], ["O", 0.1687, 0.2967, 0.2267], ["O", 0.1169, 0.0501, 0.8678], ["O", 0.354, 0.306, 0.3468], ["Al", 0.4588, 0.396, 0.4077], ["Si", 0.895, 0.7695, 0.4059], ["O", 0.992, 0.0879, 0.3485], ["O", 0.0749, 0.404, 0.06], ["O", 0.184, 0.5199, 0.6667], ["Si", 0.2817, 0.8328, 0.2967], ["O", 0.8016, 0.6598, 0.4144], ["O", 0.0386, 0.2914, 0.438], ["Si", 0.5707, 0.0381, 0.4429], ["Si", 0.929, 0.8436, 0.15], ["Si", 0.0448, 0.4426, 0.9342], ["O", 0.6747, 0.699, 0.0468], ["N", 0.3617, 0.8517, 0.1739], ["O", 0.6111, 0.5133, 0.1564], ["O", 0.5925, 0.8817, 0.141], ["O", 0.1696, 0.2103, 0.0223], ["N", 0.8424, 0.8179, 0.5355]]}, "run_times": ["r²SCAN and HSE06 on the channel in our DFT code, 2 runs (3 to 12 atoms): 10 to 58 s each on 16 vCPUs (AMD EPYC).", "melt, quench and vibrations of the glass with PET-MAD, 6 runs (124 atoms): 2,225 to 3,241 s each on 4 vCPUs (AMD EPYC).", "r²SCAN relaxation of the glass in our DFT code, 6 runs (124 atoms): 115 to 308 s each on 16 vCPUs (AMD EPYC, Intel Xeon).", "levels of the glass in our DFT code, once with HSE06 and twice with dielectric-dependent PBE0, 6 runs (124 atoms): 202 to 381 s each on 16 vCPUs (AMD EPYC, Intel Xeon).", "melt and quench of the film with PET-MAD, 16 runs (157 atoms): 2,456 to 3,215 s each on 4 vCPUs (AMD EPYC).", "relaxation of the sheet on the film with PET-MAD and D3, 16 runs (193 atoms): 375 to 791 s each on 4 vCPUs (AMD EPYC).", "r²SCAN+rVV10 relaxation of the stack in our DFT code, 16 runs (193 atoms): 83 to 189 s each on 16 vCPUs (AMD EPYC, Intel Xeon)."]}